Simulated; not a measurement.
{"formula": "PdCu6Ge2", "space_group": "Immm", "property": "orbital make-up of the electronic states", "method": {"name": "r²SCAN, with Löwdin's projections of the states", "program": "our DFT code", "known_error": "In our tests on 61 crystals, our DFT code and VASP agreed within 0.05 eV on a centre and 1 point on a share nine times in ten, but another choice of orbitals often changes a share by 10 to 60% of itself, and typically moves a centre by 0.1 eV, or by 0.3 for an early metal's d and 0.7 for a metal's p."}, "notes": ["Our DFT code projects the states on free atoms' orbitals, made orthogonal by Löwdin's method, and our own script averages over energy, so counts and shares are approximate.", "A shell's centre is the mean energy of the middle 80% of its filled states, over all its element's atoms, and its marks are the means around their 10% and 90% points. Its count includes its share of the bonds, so a formally empty shell has one too.", "Energies are from the Fermi level, and states are counted down to −12 eV, or −17 for Ge 4s and Ge 4p. A shell may have gaps between its marks, so its centre is a mean and needn't be a level. Weight in a distant band can pull a mark far out, and the centre too.", "Densities of states are of both spins, and are converged to about 5%, except beside narrow peaks and in dips. Those at the Fermi level are averaged over about 0.1 eV, so beside a steep edge they take in its tail.", "The rest of the states lies in shells that aren't named, such as most elements' outer s, or in no orbital, as between the atoms. Most metals' empty p shells aren't projected on, so their neighbours' counts and shares take in part of that weight."], "structure": {"cell": {"a": 4.017, "b": 4.935, "c": 12.012}, "sites": [["Pd", "2a", 0, 0, 0], ["Cu", "4i", 0, 0, 0.215], ["Cu", "8l", 0, 0.2572, 0.3953], ["Ge", "4j", 0.5, 0, 0.3556]], "relaxed_in": "r²SCAN", "starting_structure": "a calculated one from the Alexandria database"}, "values": {"filled_shells": {"Pd 4d": {"electrons_per_atom": 9.4, "centre_eV": -3.14, "lower_mark_eV": -5.2, "upper_mark_eV": -1.5}, "Cu 3d": {"electrons_per_atom": 9.7, "centre_eV": -3.27, "lower_mark_eV": -4.7, "upper_mark_eV": -2.0}, "Ge 4s": {"electrons_per_atom": 1.6, "centre_eV": -9.05, "lower_mark_eV": -11.2, "upper_mark_eV": -1.9}, "Ge 4p": {"electrons_per_atom": 3.3, "centre_eV": -4.08, "lower_mark_eV": -6.9, "upper_mark_eV": -0.7}}, "states_at_the_fermi_level_per_eV_per_atom": 0.23, "mean_states_per_eV_per_atom_in_ranges_from_the_fermi_level": {"−1.5 to 0 eV": 0.4, "−0.3 to 0 eV": 0.25, "0 to 0.3 eV": 0.26, "0 to 1.5 eV": 0.26}, "shares_at_the_fermi_level_percent": {"Ge 4p": 35, "Cu 3d": 25, "Pd 4d": 10, "Ge 4s": 6, "the rest": 24}, "states_at_the_fermi_level_per_eV_per_atom_of_its_element": {"Pd 4d": 0.21, "Cu 3d": 0.088, "Ge 4s": 0.059, "Ge 4p": 0.37}}, "ground_state": {"method": "r²SCAN", "program": "our DFT code", "energy_above_hull_meV_per_atom": 109, "magnetic_order": "none"}, "notes_on_the_results": {"notes": ["Within 1.5 eV of the Fermi level the density of states, per eV and atom and averaged over about 0.1 eV, is highest (0.52) at −0.95 eV. Within 1.5 eV of the Fermi level it is lowest (0.14) at the upper end of that range."]}, "run_times": {"this_property": ["Our DFT code, r²SCAN single point with density of states (9 atoms, 9×9×9 k-mesh, 17×17×17 k-mesh for the density of states): 43 s on 16 vCPUs (Intel Xeon)."]}}